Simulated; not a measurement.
{"formula": "HoMnO3", "space_group": "Pnma", "property": "magnetic ground state among collinear orders", "method": {"name": "r²SCAN+U (U = 1.7 eV on Mn)", "program": "our DFT code", "known_error": "On oxides and halides with a U in our tests, it told rightly whether a magnet has a net moment or is an antiferromagnet in 158 of 184, missed measured ordered moments by 0.3 μB on average, and gave an order to 10 of 11 that really have none. Its competing phases and elements may have used one too. Put on one zero, their energies agreed within 0.13 meV per atom in nine of ten, but about one magnetic run in fifty ended in another state."}, "notes": ["The moments are spins alone, and a site's is that within a sphere whose radius is about 0.4 of its atom's shortest bond.", "A label such as O2 counts that element's sites, in the structure's order.", "A real form can lie above another if it is made at high pressure or temperature. DFT can also misrank two forms, as r²SCAN puts rutile above anatase, and hcp Co above bcc.", "Ho is calculated as trivalent, with its 4f electrons held in the core, so their moment and levels are left out. Its PAW file is pslibrary's, regenerated with an added f projector that was set by agreement with VASP.", "In our tests on oxides, the gap in r²SCAN with a U missed measured ones by 0.5 eV on average, and was about as often too wide as too narrow."], "caution": "Some of these results are doubtful; see the notes after them.", "structure": {"cell": {"a": 5.815, "b": 7.357, "c": 5.244}, "sites": [["Ho", "4c", 0.0848, 0.25, 0.4811], ["Mn", "4a", 0, 0, 0], ["O", "4c", 0.4588, 0.25, 0.6182], ["O", "8d", 0.1725, 0.5558, 0.7001]], "relaxed_in": "r²SCAN+U (U = 1.7 eV on Mn)", "starting_structure": "a calculated one from the Materials Project"}, "values": {"magnetic_order_without_4f_moments": "ferromagnetic", "kind_of_order_is_decided_in_this_method": true, "net_moment_without_4f_moments_μB_per_formula_unit": 4.0, "magnetisation_without_4f_moments_T": 0.83, "site_moments_without_4f_moments_μB": {"Mn": 3.34, "O2": 0.04}, "list_of_orders": [{"order": "parallel spins", "energy_meV_per_magnetic_atom": 0}, {"order": "spins opposed in half of the Mn–Mn pairs at 3.68 Å, none at 3.92 Å and none at 5.24 Å", "energy_meV_per_magnetic_atom": 2.3}, {"order": "spins opposed in all of the Mn–Mn pairs at 3.68 Å, none at 3.92 Å and none at 5.24 Å", "energy_meV_per_magnetic_atom": 4.2}, {"order": "spins opposed in none of the Mn–Mn pairs at 3.68 Å, 1/4 at 3.92 Å and half at 5.24 Å", "energy_meV_per_magnetic_atom": 7.4}, {"order": "spins opposed in all of the Mn–Mn pairs at 3.68 Å, all at 3.92 Å and none at 5.24 Å", "energy_meV_per_magnetic_atom": 42}]}, "measured": ["The measured magnetic order of its Mn atoms is antiferromagnetic, in an E-type pattern, at low temperature (quoted by Chai et al., Physical Review B, 2012).", "A real order can be non-collinear, or repeat over a longer distance than any of the few arrangements that are calculated."], "ground_state": {"method": "r²SCAN+U", "program": "our DFT code", "energy_above_hull_meV_per_atom": 13}, "notes_on_the_results": {"notes": ["By their coarse meshes of k-points, the list's energies can be several meV off.", "The crystal lies 13 meV per atom above another structure of this formula, a measured one (COD 4002323) in space group P6_3cm.", "The pairs that O bridges at over 140° are Mn–O–Mn at 3.68 Å (140°) and 3.92 Å (143°).", "This is the lowest state found from 18 collinear starts. The list's distances and energies, per Mn, are from rougher runs with fewer k-points, on the structure relaxed from parallel spins. With the two compared states relaxed and with the full k-points, the best other state of short period lies 4.0 meV per Mn higher. An order that turns over less often, as with two layers up and two down, lies closer to parallel spins, at +2.3 meV per Mn with the full k-points, but isn't counted as the best other state. The gap depends on the magnetic order: on the k-points of the final runs in r²SCAN+U, an order with opposed spins at +4.0 meV per Mn has a gap about 0.8 eV wider than the given order's. The list leaves out further states, from +14.0 up.", "The electrons with a U may settle in several states, and this is the lowest that a search found in this cell."]}}